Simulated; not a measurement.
{"formula": "SrMgSnSe4", "space_group": "Fdd2", "property": "relaxed structure and ground state", "method": {"name": "r²SCAN+D3", "program": "dft", "in_general": "The crystal is relaxed with density functional theory in a plane-wave PAW code, using r²SCAN+D3, with spin. That is r²SCAN, a meta-GGA functional, with the D3(BJ) correction for dispersion forces. DFT starts from a learned potential's guess (PET-MAD or PET-OMat) where that lies near the starting structure, and from the starting structure too where the guess goes far. A few collinear magnetic orders are tried wherever a moment survives, and the relaxation keeps the starting symmetry unless such an order lowers it. All this is at 0 K, for perfectly ordered crystals, without zero-point energy, spin–orbit coupling or a Hubbard U. D3 adds an attraction between pairs of atoms, whose strength goes by their elements and their numbers of neighbours. It is used with Becke–Johnson damping and without its three-body term. D4 has one, but its pair terms differ too, since they depend on charges and have other fitted numbers. In the binding between layers, chains or molecules, that difference outweighed the triples in about half of 38 crystals that we compared. For some elements the pairs' strength can change abruptly with the number of neighbours, which put steps of up to 75 meV per atom in the energies of their measured crystals as we scaled the cells. Such steps turned up with Cr, Mn, Fe, Co, Ni, Ge, Mo, Tc, Ru, Pd, In, Sn, W, Re, Tl and Pb, though seldom with some of them."}, "notes": ["The dispersion term of r²SCAN+D3 can change abruptly with an atom's number of neighbours. As we scaled measured crystals' cells, this put steps of up to 6 meV per atom in the energies of some with Sn. We didn't check this crystal or its elements' references for such a step. One could make its cell and energy wrong."], "values": {"volume_Å3_per_atom": 28.55, "density_g_per_cm3": 4.54, "formation_energy_eV_per_atom": -1.299, "band_gap_eV": 2.45, "least_direct_gap_eV": 2.45, "magnetic_order": "none"}, "structure": {"cell": {"a": 21.774, "b": 21.894, "c": 13.413}, "sites": [["Sr", "8a", 0, 0, 0], ["Sr", "8a", 0, 0, 0.4961], ["Sr", "16b", 0.0018, 0.2473, 0.9977], ["Mg", "16b", 0.0732, 0.3745, 0.2832], ["Mg", "16b", 0.1127, 0.3764, 0.7502], ["Sn", "16b", 0.0693, 0.1252, 0.2067], ["Sn", "16b", 0.115, 0.1246, 0.7473], ["Se", "16b", 0.0318, 0.1233, 0.8765], ["Se", "16b", 0.0328, 0.3757, 0.614], ["Se", "16b", 0.0372, 0.3743, 0.1029], ["Se", "16b", 0.039, 0.1268, 0.3876], ["Se", "16b", 0.1231, 0.2147, 0.6286], ["Se", "16b", 0.1236, 0.0365, 0.6249], ["Se", "16b", 0.124, 0.0348, 0.1288], ["Se", "16b", 0.1241, 0.2145, 0.1257]], "relaxed_in": "r²SCAN+D3", "starting_structure": "a measured one from the Crystallography Open Database", "before_relaxation": {"space_group": "Fdd2", "cell": {"a": 21.76, "b": 21.858, "c": 13.406}, "sites": [["Sr", "8a", 0, 0, 0], ["Sr", "8a", 0, 0, 0.4958], ["Sr", "16b", 0.002, 0.2473, 0.9963], ["Mg", "16b", 0.0738, 0.3746, 0.2809], ["Mg", "16b", 0.1118, 0.3765, 0.7493], ["Sn", "16b", 0.0693, 0.1251, 0.2063], ["Sn", "16b", 0.1148, 0.1246, 0.7467], ["Se", "16b", 0.0317, 0.1232, 0.875], ["Se", "16b", 0.0323, 0.3758, 0.614], ["Se", "16b", 0.0377, 0.3743, 0.1014], ["Se", "16b", 0.0395, 0.1267, 0.3861], ["Se", "16b", 0.1225, 0.2146, 0.6289], ["Se", "16b", 0.1234, 0.037, 0.6249], ["Se", "16b", 0.1241, 0.0352, 0.1288], ["Se", "16b", 0.1236, 0.2144, 0.1262]]}}, "measured": ["Measured at an unlisted temperature: a = 21.760 Å, b = 21.858 Å and c = 13.406 Å (Assoud et al., Chemistry of Materials, 2004; COD 4000405). The relaxed volume is 0.3% larger. In the measured cell, the relaxed fractional coordinates put every atom within 0.03 Å of its measured place."], "notes_on_the_results": {"notes": ["Relaxed SrMgSnSe₄: space group Fdd2, 56 atoms in the primitive cell, 28.55 Å³ per atom, 4.54 g/cm³", "Neighbours: Sr1, Sr2 and Sr3 have 8 Se at 3.20 to 3.34 Å. Mg1 and Mg2 have 4 Se at 2.52 to 2.62 Å [MgSe₄, with angles of 97 to 127°]. Sn1 and Sn2 have 4 Se at 2.51 to 2.56 Å [SnSe₄, with angles of 100 to 122°]. Se1, Se2, Se3, Se4, Se5, Se6, Se7 and Se8 have 1 Sn at 2.51 to 2.56 Å, 1 Mg at 2.52 to 2.62 Å and 2 Sr at 3.20 to 3.34 Å. The shortest Mg–Sn distance is 3.30 Å.", "Formation energy: −1.299 eV per atom, from fcc Sr (space group Fm-3m, ferromagnetic in r²SCAN+D3, unlike the real metal; the moments lower it by about 8 meV per atom), hcp Mg (space group P6_3/mmc), grey Sn (space group Fd-3m) and trigonal Se (space group P3_121).", "Magnetism: no moments survive from a start with parallel spins.", "Band gap (r²SCAN+D3): 2.45 eV, direct, at Γ."]}, "run_times": {"this_calculation": ["The learned potential PET-MAD, first guess at the structure, which DFT may not use (56 atoms): 12 s on 4 vCPUs (Intel Xeon).", "r²SCAN+D3 single point, 2 runs (56 atoms): 46 s (9 k-points, spin-polarised) and 52 s (3×3×3 k-mesh) on 16 vCPUs (AMD EPYC).", "r²SCAN+D3 relaxation (56 atoms, 9 k-points, 5 steps): 68 s on 16 vCPUs (Intel Xeon).", "r²SCAN+D3 single point with band energies, 2 runs (56 atoms, 2×2×2 k-mesh): 47 s (bands at 12 k-points) and 2.7 min (bands at 14 k-points) on 16 vCPUs (AMD EPYC).", "s-dftd3, D3 dispersion energies at several volumes (56 atoms): 1 s on 4 vCPUs (Intel Xeon).", "Together these used 1.7 vCPU-hours."]}}